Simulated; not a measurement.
{"formula": "CaAg2F12", "space_group": "P-4m2", "property": "spin–orbit splittings at the band edges", "method": {"name": "r²SCAN with spin–orbit coupling", "program": "dft", "known_error": "In our tests on 11 semiconductors with no atom heavier than tellurium, r²SCAN's split-off energies were typically 5% under the measured ones (in Carrier and Wei, arXiv:cond-mat/0403409), while its gaps are usually too narrow, and its spin splittings have had only one test against measurement (Sakano et al., arXiv:1205.3005)."}, "notes": ["The bands, and so the gap, were made self-consistent with spin–orbit coupling, with no atom moved.", "The remaining notes are on the crystal's structure and ground state.", "In our tests on oxides and fluorides of Cu or Ag that is beyond divalent, the gap in r²SCAN+rVV10 was typically 45 to 65% narrower than HSE06's, which may itself be too wide."], "values": {"r²SCAN_gap_without_the_coupling_eV": 1.39, "r²SCAN_gap_with_the_coupling_eV": 1.37, "valence_top_at": "Γ", "conduction_bottom_at": "M", "valence_spin_splitting_meV": 0, "valence_spin_splitting_coefficient_α_eV_Å": "under 0.05", "conduction_spin_splitting_meV": 0, "conduction_spin_splitting_coefficient_α_eV_Å": "under 0.05"}, "structure": {"cell": {"a": 5.955, "c": 6.345}, "sites": [["Ag", "2g", 0, 0.5, 0.242], ["Ca", "1a", 0, 0, 0], ["F", "2g", 0, 0.5, 0.5366], ["F", "2g", 0, 0.5, 0.9432], ["F", "8l", 0.2092, 0.2594, 0.2301]], "relaxed_in": "r²SCAN+rVV10", "starting_structure": "a guess, made by putting other elements into another crystal's structure, and relaxing or resizing it with learned potentials"}, "ground_state": {"method": "r²SCAN+rVV10", "program": "dft", "energy_above_hull_meV_per_atom": 55, "magnetic_order": "none"}, "notes_on_the_results": {"notes": ["Without the coupling, neither edge is a threefold level that lies clear of the other bands, so no split-off energy is given.", "Spins at the valence edge: the band's two branches lie within 1 meV of each other. Near Γ they have no splitting that is linear in k, or one with a coefficient under 0.05 eV Å.", "Spins at the conduction edge: the band's two branches lie within 1 meV of each other. Near M they have no splitting that is linear in k, or one with a coefficient under 0.05 eV Å."]}, "run_times": {"this_property": ["r²SCAN single point, 2 runs (15 atoms): 15 s (48 k-points) and 28 s (192 k-points) on 4 vCPUs (AMD EPYC).", "r²SCAN single point with band energies, 2 runs (15 atoms, 48 k-points): 22 s (bands at 18 k-points) and 26 s (bands at 54 k-points) on 4 vCPUs (AMD EPYC).", "r²SCAN+SOC single point with band energies (15 atoms, 48 k-points, with a search for the band edges over many further k-points): 47 s on 16 vCPUs (AMD EPYC).", "Together these used 19 vCPU-minutes."]}}